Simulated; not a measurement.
{"formula": "Ti2Ru3As2", "space_group": "R3m", "property": "band gap", "method": {"name": "HSE06, without phonons or spin–orbit coupling, but for the values that name the coupling", "program": "dft"}, "values": {"band_gap_eV": 0.89, "gap_type": "direct", "valence_top_at": "Γ", "conduction_bottom_at": "Γ", "least_direct_gap_eV": 0.89, "band_gap_with_spin_orbit_eV": 0.84}, "structure": {"cell": {"a": 4.211, "c": 20.565}, "sites": [["Ti", "3a", 0, 0, 0], ["Ti", "3a", 0, 0, 0.4889], ["Ru", "3a", 0, 0, 0.1227], ["Ru", "3a", 0, 0, 0.6173], ["Ru", "3a", 0, 0, 0.8719], ["As", "3a", 0, 0, 0.2523], ["As", "3a", 0, 0, 0.7403]], "relaxed_in": "r²SCAN", "starting_structure": "a calculated one from the Open Quantum Materials Database"}, "ground_state": {"method": "r²SCAN", "program": "dft", "energy_above_hull_meV_per_atom": 29, "band_gap_eV": 0.58, "magnetic_order": "none"}, "notes_on_the_results": {"notes": ["The gap with spin–orbit coupling is HSE06's, less the 0.05 eV that the coupling takes from the gap in r²SCAN on this structure."], "on_the_method": {"known_error": "In our tests on 13 compounds of Ru, Rh or Os without moments, to which it gave under 2.3 eV, HSE06's gap was always wider than the measured one, by 0.35 eV on average."}}, "run_times": {"this_property": ["HSE06 single point with band energies (7 atoms, 196 k-points, bands at 3 k-points): 36 s on 16 vCPUs (AMD EPYC).", "r²SCAN+SOC single point with band energies (7 atoms, 196 k-points, with a search for the band edges over many further k-points): 16 s on 16 vCPUs (AMD EPYC).", "Together these used 14 vCPU-minutes.", "Of these, the runs added for a study of the band edges with spin–orbit coupling (methods run: r²SCAN+SOC) used 4.3 vCPU-minutes.", "A calculation may also rest on runs that weren't added for it."]}}